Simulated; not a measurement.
{"film": "amorphous Zr₂Al₂O₇", "guest": "Li", "method": "Plane-wave PAW DFT in our DFT code, at Γ, in fixed periodic cells with one added atom of the guest. Many starts were proposed by a learned potential, and r²SCAN found every structure here, with a cutoff of 330 eV, coarse grids and a held total spin. Energies are single points at those structures, with a free spin and the program's search for lower electronic states, in r²SCAN, r²SCAN+rVV10 and PBEsol at 570 eV, and in HSE06 and DD-PBE0 at 510 eV. (The cutoffs are smooth, and the program's warnings quote their upper ends, 10% higher.) Another method may prefer another site, spin or path than r²SCAN's. DD-PBE0 is PBE0 with 1/ε∞ of exact exchange, here 0.26. A full shell with a wide gap was tested for a magnetic state only in r²SCAN. There is no spin–orbit coupling, and no thermal or zero-point term. A cell's highest filled and lowest empty Kohn–Sham levels are given where they lie at the guest, shifted for its images, which can put them outside the gap.", "cells": "The film is modelled by 6 periodic cells, with no surface, which were chosen from 8 for a low energy and a wide gap. First the learned potential PET-MAD-S 1.6 quenched them from the melt at a median rate of about 60 K/ps, with springs to keep hot anions from pairing. r²SCAN, in an earlier build of our DFT code, then aged each by keeping whichever of over 100 local disturbances lowered it, and r²SCAN+rVV10 relaxed it to zero stress. This record uses 2 of them.", "check_against_measurements": "We found no measured energy of solution or charge level to check these against. Ten ions' bonds in silica, two silicate glasses and As₂Se₃ were a mean of 3.7% from those in X-ray absorption, and mostly too long, which missed our mark of 3%. The measured ions have compensating charges nearby, which these lack, and six are in a glass of another composition.", "known_errors": "Cells scatter by a median 0.14 eV, and in 10 trials another seed's first search moved the stablest energy by a mean of 0.15 eV (each about 6% of a typical one), and at worst by 0.65 eV. In cells four times as large, 9 energies at charge +1 moved by a mean of 0.02 eV (about 1%), 16 at +2 by 0.10 eV (2%), and 10 at higher charges by 0.25 eV (5%), and at worst by 0.53 eV. About a tenth of charged sites have a potential that is centred away from the guest, and can be further off. VASP's r²SCAN, at the same structures, differed from 21 energies of solution by a mean of 0.04 eV (1.5%). A search twice as hard found a site over 0.1 eV lower for 16 of 81 charges, and ended that much higher for 3. Real films have rarer and deeper sites, and other defects, than a few small cells do, and their density may differ.", "film_alone": {"atoms_in_a_cell": {"Al": 20, "O": 70, "Zr": 20}, "density_g_per_cm3": 4.74, "r²SCAN_permittivity_at_Γ_as_a_median_of_three_cells": {"static": 15.85, "optical": 3.91}, "gap_at_Γ_eV": {"r²SCAN": 4.27, "r²SCAN+rVV10": 4.26, "PBEsol": 3.74, "HSE06": 5.4, "DD-PBE0": 6.26}}, "definitions": "An energy of solution is that of moving one atom from its own crystal (bcc Li, relaxed in each semilocal method on a dense mesh), or from the vacuum, to the lowest site found in a cell. Any electrons go to or from the middle of that method's gap. A real contact sets another Fermi level, and each eV higher adds the charge × 1 eV, so a negative energy needn't mean that the metal dissolves. A charge is the whole cell's, and needn't be the guest's oxidation state. Its images are corrected by Kumagai and Oba's scheme. Charges from 0 to +1 were tried. A learned potential relaxed over 100 starts in a cell, in its voids and its bonds, and at each charge r²SCAN relaxed the lowest few and some others. The guest replaces no atom, so a slow reaction with the film could end lower. A charge has values only if r²SCAN leaves no loose electron, hole or spin in the film in at least half of the cells, though the film's own bonds may take up or give a pair of electrons. A level under 0 or over the gap lies in a band. Two of the film's atoms count as bonded up to 0.33 Å over their covalent radii's sum, unless both are Si, Ge, B or P and they share two or more N, O or C neighbours. A bond is listed as broken or made only if their distance also changes by over 0.5 Å, and a metal's contacts with metals, Si or Ge aren't listed.", "stablest_charge_at_mid-gap": {"r²SCAN": "+1", "r²SCAN+rVV10": "+1", "PBEsol": "+1", "HSE06": "+1", "DD-PBE0": "+1"}, "its_mean_energy_of_solution_eV": {"from_its_crystal": {"r²SCAN": -2.26, "r²SCAN+rVV10": -2.31, "PBEsol": -2.18}, "from_the_free_atom": {"r²SCAN": -3.84, "r²SCAN+rVV10": -3.93, "PBEsol": -3.86, "HSE06": -4.01, "DD-PBE0": -4.04}}, "references'_moments_μB": {"the_free_atom": 1.0}, "mean_charge_levels_over_the_valence_edge_eV": {"r²SCAN": {"+1/0": 3.58}, "r²SCAN+rVV10": {"+1/0": 3.54}, "PBEsol": {"+1/0": 3.27}, "HSE06": {"+1/0": 4.53}, "DD-PBE0": {"+1/0": 5.0}}, "methods_agree_on": {"the_stablest_charge": true, "the_sign_from_its_crystal": true, "the_sign_from_the_free_atom": true}, "by_charge": {"0": {"mean_from_its_crystal_eV": {"r²SCAN": -0.82, "r²SCAN+rVV10": -0.91, "PBEsol": -0.78}, "mean_from_the_free_atom_eV": {"r²SCAN": -2.39, "r²SCAN+rVV10": -2.53, "PBEsol": -2.46, "HSE06": -2.18, "DD-PBE0": -2.18}, "r²SCAN_lowest_sites": {"cell 1": {"from_its_crystal_eV": -0.62, "film's_bonds_changed": {"broken": {"Zr–O": 2}, "made": {"Al–O": 1, "Zr–O": 3}}, "neighbours_Å": "O 1.92, O 1.94, O 2.07, O 2.07, O 2.16, Zr 2.71", "guest's_Bader_charge_e": 0.89, "cell's_moment_μB": 1.0, "atoms_within_3.6_Å_of_the_guest_xyz": "O -0.28 -0.37 1.86; O 1.41 -1.14 -0.68; O -1.60 1.31 0.09; O 1.03 1.77 0.35; O 0.04 0.94 -1.94; Zr 2.12 0.97 -1.37; O -0.75 -1.66 -2.00; Al -2.87 -0.01 -0.12; Zr -1.39 1.55 2.13; Zr -0.47 2.76 -1.11; O -2.48 -1.78 -0.02; Al 1.11 -1.00 2.71; Al -1.19 -0.09 -2.92; Zr -1.68 -2.00 1.91; O -2.77 -0.15 1.78; O 2.36 0.27 2.40; Zr 1.22 -2.11 -2.53; O -2.96 0.02 -1.97"}, "cell 2": {"from_its_crystal_eV": -1.01, "film's_bonds_changed": {"broken": {"Al–O": 1, "Zr–O": 2}, "made": {"Al–O": 1, "Zr–O": 3}}, "neighbours_Å": "O 1.92, O 2.01, O 2.05, O 2.24", "guest's_Bader_charge_e": 0.91, "cell's_moment_μB": 1.0, "atoms_within_3.6_Å_of_the_guest_xyz": "O -0.77 1.24 1.25; O -1.68 -1.04 -0.37; O 1.30 -1.58 -0.08; O 0.55 1.89 -1.07; Al -0.16 2.73 0.53; O -0.25 -1.18 2.52; O 0.00 0.13 -2.87; Zr 1.05 -1.83 -2.16; Zr -1.86 0.17 2.42; Al -3.10 0.01 -0.53; O 2.50 -0.26 2.07; Al 2.90 -1.29 0.75; O -2.62 1.21 -1.72; O 3.17 1.33 -0.01; O 1.61 2.95 0.91; O 2.50 -0.37 -2.43; Zr -1.05 2.34 -2.41; Al 1.05 -3.37 0.69"}}}, "+1": {"mean_from_its_crystal_eV": {"r²SCAN": -2.26, "r²SCAN+rVV10": -2.31, "PBEsol": -2.18}, "mean_from_the_free_atom_eV": {"r²SCAN": -3.84, "r²SCAN+rVV10": -3.93, "PBEsol": -3.86, "HSE06": -4.01, "DD-PBE0": -4.04}, "r²SCAN_lowest_sites": {"cell 1": {"from_its_crystal_eV": -2.15, "charge_correction_in_that_eV": 0.08, "film's_bonds_changed": {"broken": {"Zr–O": 3}, "made": {"Al–O": 1, "Zr–O": 2}}, "neighbours_Å": "O 1.92, O 1.95, O 2.02, O 2.07, O 2.22, Zr 2.68", "guest's_Bader_charge_e": 0.89, "cell's_moment_μB": 0, "atoms_within_3.6_Å_of_the_guest_xyz": "O -0.17 -0.30 1.89; O 1.52 -1.07 -0.58; O 0.11 0.89 -1.81; O -1.49 1.42 0.14; O 1.18 1.84 0.38; O -0.65 -1.60 -1.97; Zr 2.22 0.95 -1.17; Al -2.77 0.09 -0.07; O -2.34 -1.67 0.04; Zr -1.27 1.63 2.17; Zr -0.32 2.78 -1.17; Al -1.10 -0.03 -2.87; Al 1.23 -0.91 2.75; Zr -1.56 -1.93 1.95; O -2.66 -0.07 1.83; O -2.86 0.10 -1.92; Zr 1.30 -2.02 -2.48; O 2.47 0.37 2.44"}, "cell 2": {"from_its_crystal_eV": -2.37, "charge_correction_in_that_eV": 0.1, "film's_bonds_changed": {"broken": {"Al–O": 1}, "made": {"Al–O": 1}}, "neighbours_Å": "O 1.85, O 1.87, O 1.96, O 1.96", "guest's_Bader_charge_e": 0.89, "cell's_moment_μB": 0, "atoms_within_3.6_Å_of_the_guest_xyz": "O -0.45 1.33 1.21; O -0.21 -1.19 1.43; O -1.31 -0.79 -1.22; O 1.78 0.83 -0.02; O 1.24 -2.14 -0.97; O 0.82 -0.17 -2.55; Al -0.36 0.14 2.68; Al 1.01 2.32 1.03; Al 0.97 -2.40 0.87; Al -0.04 -1.77 -2.19; Al 2.28 0.35 -1.62; Al -2.75 -1.06 -0.22; O -2.20 1.79 -0.96; Zr -1.40 0.86 -2.56; O -3.09 0.07 1.03; O 0.06 2.25 -2.44; Zr -2.43 2.05 1.12; O 2.71 -1.95 0.87"}}}}, "doubts": ["Some of these results are doubtful; see the notes after them."], "notes_on_the_results": {"doubts": ["At charge 0 in cell 2, in r²SCAN, r²SCAN+rVV10, PBEsol, HSE06 and DD-PBE0, an electron lies in the film, away from the guest."]}, "run_times": ["the guest's starting places, by geometry alone, 2 runs: 11 s each on 4 vCPUs (Intel Xeon).", "relaxations with a learned potential, and not DFT, 8 runs (111 atoms): 8 to 24 s each on one shared H100.", "relaxations at each charge, in r²SCAN at the searches' cutoff, in our DFT code, 2 runs (111 atoms): 477 to 1,768 s each on 8 vCPUs (AMD EPYC, Intel Xeon).", "single points in r²SCAN, then r²SCAN+rVV10, then PBEsol, with the search for lower states, in our DFT code, 6 runs (110 to 111 atoms): 90 to 395 s each on 8 vCPUs (AMD EPYC, Intel Xeon).", "single points in HSE06, then DD-PBE0, with the search for lower states, in our DFT code, 2 runs (110 atoms): 14 to 20 s each on one H200.", "single points in HSE06, then DD-PBE0, with the search for lower states, in our DFT code, 3 runs (111 atoms): 16 to 29 s each on one H100.", "single points in HSE06, then DD-PBE0, with the search for lower states, in our DFT code (111 atoms): 158 s on 16 vCPUs (Intel Xeon).", "relaxations of the film with the guest taken out, in r²SCAN at the searches' cutoff, in our DFT code, 2 runs (110 atoms): 151 to 159 s each on 4 vCPUs (Intel Xeon).", "single points in r²SCAN, with the search for lower states, in our DFT code, 2 runs (110 atoms): 140 to 276 s each on 8 vCPUs (AMD EPYC, Intel Xeon).", "relaxations at each charge, in r²SCAN at the searches' cutoff, in our DFT code (111 atoms): 61 s on 4 vCPUs (Intel Xeon).", "the free atom in r²SCAN, in our DFT code (1 atoms): 29 s on 8 vCPUs (AMD EPYC).", "the free atom in r²SCAN+rVV10, in our DFT code (1 atoms): 35 s on 8 vCPUs (AMD EPYC).", "the free atom in PBEsol, in our DFT code (1 atoms): 17 s on 8 vCPUs (AMD EPYC).", "the free atom in HSE06, in our DFT code (1 atoms): 22 s on 8 vCPUs (AMD EPYC).", "the free atom in DD-PBE0, in our DFT code (1 atoms): 49 s on 8 vCPUs (AMD EPYC).", "the guest's own crystal, relaxed in r²SCAN, in our DFT code (1 atoms): 8 s on 8 vCPUs (AMD EPYC).", "the guest's own crystal, relaxed in r²SCAN+rVV10, in our DFT code (1 atoms): 10 s on 8 vCPUs (AMD EPYC).", "the guest's own crystal, relaxed in PBEsol, in our DFT code (1 atoms): 7 s on 8 vCPUs (AMD EPYC)."]}